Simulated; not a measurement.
{"formula": "Ag2Zr(SeO3)2F2", "space_group": "Cmce", "property": "spin–orbit splittings at the band edges", "method": {"name": "r²SCAN with spin–orbit coupling", "program": "dft", "known_error": "In our tests on 11 semiconductors with no atom heavier than tellurium, r²SCAN's split-off energies were typically 5% under the measured ones (in Carrier and Wei, arXiv:cond-mat/0403409), while its gaps are usually too narrow, and its spin splittings have had only one test against measurement (Sakano et al., arXiv:1205.3005)."}, "notes": ["The bands, and so the gap, were made self-consistent with spin–orbit coupling, with no atom moved.", "The crystal has an inversion, which with time reversal keeps every level twofold, so no band's spins are split.", "The remaining notes are on the crystal's structure and ground state.", "r²SCAN puts Cu's and Ag's filled d levels too high, so such a compound's gap is typically 0.8 to 1.5 eV too narrow, and can close."], "structure": {"cell": {"a": 7.404, "b": 31.432, "c": 6.29}, "sites": [["Ag", "8d", 0.2204, 0, 0], ["Ag", "8e", 0.25, 0.2328, 0.25], ["Zr", "8e", 0.25, 0.1193, 0.25], ["Se", "8f", 0, 0.0756, 0.6623], ["Se", "8f", 0, 0.182, 0.8721], ["O", "8f", 0, 0.0243, 0.7364], ["O", "8f", 0, 0.2353, 0.9161], ["O", "16g", 0.183, 0.0741, 0.491], ["O", "16g", 0.1823, 0.1685, 0.0259], ["F", "8f", 0, 0.0933, 0.1215], ["F", "8f", 0, 0.1453, 0.3869]], "relaxed_in": "r²SCAN", "starting_structure": "a measured one from the Crystallography Open Database"}, "values": {"r²SCAN_gap_without_the_coupling_eV": 2.54, "r²SCAN_gap_with_the_coupling_eV": 2.5, "valence_top_at": "Γ", "conduction_bottom_at": "Γ", "valence_spin_splitting_meV": 0, "valence_spin_splitting_coefficient_α_eV_Å": 0, "conduction_spin_splitting_meV": 0, "conduction_spin_splitting_coefficient_α_eV_Å": 0}, "measured": ["Measured: band gap 3.12 eV (powder, 295 K, diffuse reflectance)."], "ground_state": {"method": "r²SCAN", "program": "dft", "energy_above_hull_meV_per_atom": 0, "magnetic_order": "none"}, "notes_on_the_results": {"notes": ["Without the coupling, neither edge is a threefold level that lies clear of the other bands, so no split-off energy is given."]}, "run_times": {"this_property": ["r²SCAN+SOC single point with band energies (52 atoms, 12 k-points, with a search for the band edges over many further k-points): 47 s on 16 vCPUs (AMD EPYC)."]}}